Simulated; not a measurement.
{"formula": "Ca5CoO6", "space_group": "C2/m", "property": "phonon spectrum", "method": {"name": "harmonic phonons by finite displacements in r²SCAN+U", "program": "The DFT code for the forces and phonopy 4.13 for the interpolation, with our own scripts for the force constants and sums", "known_error": "In our tests of r²SCAN on magnetic insulators, mostly with a U, the highest optical frequency at Γ, without any longitudinal shift, was typically 1% from the measured one and at worst 35% (17 crystals), and the entropy, which lacks the spins' part, up to 22% too low (4)."}, "notes": ["The force constants are from frozen waves at 6 distinct wavevectors, on a superlattice that is at least 11 Å across.", "The LO–TO splitting is from Born charges and ε∞ found by perturbation theory with PBEsol+U, on the crystal as relaxed in PBEsol+U, with a U of 3.32 eV on Co, so the longitudinal modes and the highest frequency are less sure than the rest.", "The optical frequencies at Γ are without the shift of the longitudinal modes.", "The sums over the modes are given whether or not the crystal survives to each temperature, and leave out anharmonicity, thermal expansion and the spins' part.", "An instability between the calculated wavevectors could be missed, as could a weak one to a uniform strain.", "The Debye temperature is that of a Debye spectrum with the same mean frequency, and can lie far from the usual one, which rests on the sound waves.", "The dispersion's lines are in the reciprocal axes of the conventional cell, and run from Γ up to the wave that doubles the primitive cell. A point with * is interpolated, which is least sure for the lowest branches, and can make a real mode imaginary. At ζ = 0 the longitudinal modes have their shift for that direction.", "Wavevectors q are in the reciprocal axes of the conventional cell. After ≡ comes the shortest equivalent one.", "The remaining notes are on the crystal's structure and ground state.", "In our tests on oxides, the gap in r²SCAN with a U missed measured ones by 0.5 eV on average, and was about as often too wide as too narrow.", "r²SCAN+U can choose the wrong magnetic order, or give one to a crystal that really has none."], "caution": "The crystal's structure or ground state is in some doubt; see the notes after the results.", "structure": {"cell": {"a": 5.76, "b": 10.001, "c": 5.757, "beta": 109.44}, "sites": [["Ca", "2a", 0, 0, 0], ["Ca", "4g", 0, 0.3361, 0], ["Ca", "4h", 0, 0.1675, 0.5], ["Co", "2d", 0, 0.5, 0.5], ["O", "4i", 0.2593, 0, 0.7417], ["O", "8j", 0.2434, 0.3385, 0.7457]], "relaxed_in": "r²SCAN+U (U = 2.3 eV on Co)", "starting_structure": "a calculated one from the Alexandria database"}, "values": {"has_imaginary_modes": false, "highest_frequency_cm-1": 561, "optical_frequencies_at_gamma_cm-1": [109, 140, 146, 187, 195, 208, 208, 217, 219, 229, 249, 255, 271, 279, 279, 298, 302, 309, 321, 356, 362, 367, 372, 373, 373, 378, 384, 393, 402, 434, 438, 439, 499], "highest_longitudinal_frequency_at_gamma_cm-1": 561, "frequencies_at_zone_boundary_cm-1": {"q = (1, 0, 0) ≡ (0, 1, 0)": [89, 130, 130, 138, 147, 162, 183, 189, 193, 197, 211, 215, 225, 235, 241, 248, 250, 276, 300, 312, 320, 321, 350, 360, 361, 363, 366, 377, 378, 381, 412, 419, 435, 491, 534, 537], "q = (0, 0, 1/2)": [102, 107, 117, 120, 143, 178, 183, 194, 206, 210, 218, 225, 234, 239, 264, 269, 275, 279, 293, 301, 311, 321, 338, 354, 356, 372, 374, 377, 382, 391, 407, 431, 438, 439, 541, 558], "q = (1/2, 1/2, 1/2)": [104, 124, 134, 141, 158, 170, 185, 189, 193, 201, 206, 206, 218, 229, 233, 249, 263, 271, 282, 293, 321, 328, 354, 356, 360, 364, 367, 372, 377, 378, 408, 442, 470, 489, 511, 516], "q = (1, 0, 1/2) ≡ (0, 1, 1/2)": [107, 125, 140, 151, 176, 176, 179, 180, 201, 205, 211, 212, 227, 237, 243, 254, 272, 276, 287, 298, 311, 321, 326, 352, 356, 364, 367, 370, 376, 383, 435, 450, 484, 485, 490, 493], "q = (1/2, 1/2, 0)": [115, 119, 130, 136, 147, 172, 188, 192, 208, 214, 218, 220, 226, 241, 242, 254, 276, 278, 293, 303, 312, 322, 327, 352, 360, 367, 368, 376, 377, 383, 421, 445, 452, 456, 525, 530]}, "dispersion_cm-1": {"(ζ, 0, 0)": {"ζ = 0": [0, 0, 0, 126, 140, 146, 187, 195, 208, 208, 217, 228, 229, 255, 260, 271, 279, 298, 302, 309, 321, 338, 356, 362, 368, 372, 373, 373, 383, 393, 402, 434, 438, 439, 499, 556], "ζ = 1/2*": [111, 115, 124, 144, 151, 174, 183, 190, 208, 211, 213, 220, 227, 236, 247, 274, 275, 282, 283, 300, 313, 322, 324, 352, 361, 362, 365, 379, 380, 386, 416, 440, 449, 484, 492, 547], "ζ = 1": [89, 130, 130, 138, 147, 162, 183, 189, 193, 197, 211, 215, 225, 235, 241, 248, 250, 276, 300, 312, 320, 321, 350, 360, 361, 363, 366, 377, 378, 381, 412, 419, 435, 491, 534, 537]}, "(0, ζ, 0)": {"ζ = 0": [0, 0, 0, 109, 146, 150, 187, 195, 208, 212, 217, 219, 229, 249, 255, 279, 279, 298, 302, 309, 321, 342, 356, 362, 367, 373, 373, 378, 384, 393, 402, 427, 438, 438, 499, 561], "ζ = 1/2*": [62, 73, 114, 116, 144, 158, 185, 193, 203, 207, 208, 226, 233, 241, 243, 252, 258, 276, 309, 312, 329, 348, 355, 361, 363, 364, 368, 374, 384, 389, 392, 405, 453, 488, 494, 555], "ζ = 1": [89, 130, 130, 138, 147, 162, 183, 189, 193, 197, 211, 215, 225, 235, 241, 248, 250, 276, 300, 312, 320, 321, 350, 360, 361, 363, 366, 377, 378, 381, 412, 419, 435, 491, 534, 537]}, "(0, 0, ζ)": {"ζ = 0": [0, 0, 0, 114, 140, 153, 187, 195, 208, 208, 217, 219, 229, 255, 271, 275, 279, 291, 298, 309, 321, 338, 356, 362, 369, 372, 373, 374, 381, 393, 402, 434, 438, 439, 499, 558], "ζ = 1/4*": [63, 64, 113, 121, 136, 155, 186, 191, 203, 206, 213, 214, 232, 261, 262, 276, 280, 291, 308, 308, 316, 327, 340, 357, 360, 365, 372, 380, 385, 387, 406, 435, 436, 439, 521, 559], "ζ = 1/2": [102, 107, 117, 120, 143, 178, 183, 194, 206, 210, 218, 225, 234, 239, 264, 269, 275, 279, 293, 301, 311, 321, 338, 354, 356, 372, 374, 377, 382, 391, 407, 431, 438, 439, 541, 558]}}, "density_of_states": {"bin_width_cm-1": 40, "percent_of_modes": [0, 1, 5, 8, 10, 15, 9, 9, 11, 15, 5, 4, 4, 3, 0]}, "mean_frequency_cm-1": 291, "mean_frequency_by_element_cm-1": {"Ca": 248, "Co": 143, "O": 352}, "debye_temperature_of_the_mean_frequency_K": 559, "widest_gap_cm-1": 0, "zero_point_energy_meV_per_atom": 54.2, "vibrational_free_energy_meV_per_atom": {"50 K": 54, "100 K": 53, "200 K": 44, "298 K": 27, "600 K": -66, "1000 K": -245}, "vibrational_entropy_J_per_K_mol_atoms": {"50 K": 0.7, "100 K": 4.1, "200 K": 13.2, "298 K": 20.8, "600 K": 36.7, "1000 K": 49.0}, "isochoric_heat_capacity_J_per_K_mol_atoms": {"50 K": 2.2, "100 K": 8.5, "200 K": 17.3, "298 K": 20.9, "600 K": 23.8, "1000 K": 24.5}, "isochoric_specific_heat_at_298_K_J_per_g_K": 0.706, "mean_on_site_force_constant_N_per_m": {"Ca": 163, "Co": 88, "O": 127}, "rms_displacement_along_one_axis_at_298_K_Å": {"Ca": 0.07, "Co": 0.092, "O": 0.082}, "rms_displacement_along_one_axis_at_0_K_Å": {"Ca": 0.044, "Co": 0.048, "O": 0.058}, "rms_displacement_by_axis_at_298_K_Å": {"Ca": {"a": 0.07, "b": 0.07, "c": 0.07}, "Co": {"a": 0.097, "b": 0.089, "c": 0.086}, "O": {"a": 0.081, "b": 0.082, "c": 0.082}}}, "ground_state": {"method": "r²SCAN+U", "program": "dft", "energy_above_hull_meV_per_atom": 39, "magnetic_order": "ferromagnetic", "kind_of_order_is_decided_in_this_method": false}, "notes_on_the_results": {"notes": ["The zone's boundary is listed only where a wave doubles the cell. The softest mode there has 80% of its kinetic energy on Co and 15% on Ca. Co moves furthest.", "The spectrum has no gap wider than 6 cm⁻¹.", "The forces are those of its calculated ferromagnetic order at 0 K.", "The remaining notes are on the crystal's structure and ground state.", "The magnetic order is undecided, since the lowest states are too close to rank with confidence.", "The gap depends on the order: in r²SCAN+U and on the same k-points, another state, with opposed spins and no net moment, has a gap that is 0.14 eV wider."]}, "run_times": {"this_property": ["r²SCAN+U single point (12 atoms, 128 k-points, spin-polarised): 22 s on 4 vCPUs (AMD EPYC).", "r²SCAN+U single point, 99 runs (spin-polarised): from 15 s (12 atoms, 128 k-points) to 53 s (24 atoms, 64 k-points) on 16 vCPUs (AMD EPYC), summing to 57 min.", "PBEsol+U single point, 4 runs (12 atoms, spin-polarised): from 10 s to 17 s (both of those: 4×4×4 k-mesh) on 4 vCPUs (AMD EPYC), summing to 51 s.", "PBEsol+U search for the lowest filling of the orbitals, 2 runs (12 atoms, 3×3×3 k-mesh, spin-polarised, light settings): 6 to 51 s each on 4 vCPUs (AMD EPYC).", "PBEsol+U relaxation, 3 runs (12 atoms, spin-polarised): from 10 s (4×4×4 k-mesh, 5 steps) to 23 s (294 k-points, 2 steps) on 16 vCPUs (AMD EPYC), summing to 45 s.", "PBEsol+U single point with band energies, 3 runs (12 atoms, 294 k-points, spin-polarised): from 17 s (bands at 17 k-points) to 29 s (bands at 236 k-points) on 16 vCPUs (AMD EPYC), summing to 70 s.", "PBEsol+U DFPT permittivity and Born charges with their ground state (12 atoms, 120 k-points, further k-points of its own for the field's response, spin-polarised): 2.0 min on 16 vCPUs (AMD EPYC).", "phonopy, phonon spectrum and thermal properties from given force constants (12 atoms): 6 s on 4 vCPUs (AMD EPYC).", "phonopy, phonon density of states from given force constants (12 atoms): 3 s on 4 vCPUs (AMD EPYC).", "phonopy, phonon dispersion from given force constants (12 atoms): 2 s on 4 vCPUs (AMD EPYC).", "Together these used 16 vCPU-hours."]}}